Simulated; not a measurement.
{"formula": "BiZnO3", "space_group": "P-1", "property": "band gap under pressure", "method": {"name": "r²SCAN, from cells of slightly less and more volume with the shape and atoms relaxed, at 0 K", "program": "dft", "known_error": "In our tests of r²SCAN on nine mostly stiff crystals without moments, the gap's dE/d ln V was on average 1.0 eV from the measured one and its dE/dP 7 meV per GPa, though a soft crystal's error per GPa can be many times that."}, "notes": ["The slopes leave out spin–orbit coupling, which can change them.", "The remaining notes are on the crystal's structure and ground state.", "The gap of an oxide of Zn, Cd, In or tetravalent Sn in r²SCAN is often half the real one."], "caution": "Some of these results are doubtful; see the notes after them.", "structure": {"cell": {"a": 5.495, "b": 5.685, "c": 7.997, "alpha": 91.88, "beta": 90.45, "gamma": 93.77}, "sites": [["Bi", "2i", 0.0096, 0.4442, 0.2133], ["Bi", "2i", 0.4919, 0.9465, 0.2765], ["Zn", "1a", 0, 0, 0], ["Zn", "1b", 0, 0, 0.5], ["Zn", "1e", 0.5, 0.5, 0], ["Zn", "1h", 0.5, 0.5, 0.5], ["O", "2i", 0.1114, 0.9082, 0.7275], ["O", "2i", 0.1657, 0.6957, 0.0391], ["O", "2i", 0.1938, 0.6559, 0.3975], ["O", "2i", 0.2814, 0.2384, 0.0989], ["O", "2i", 0.3395, 0.4503, 0.7558], ["O", "2i", 0.3434, 0.1665, 0.4741]], "relaxed_in": "r²SCAN", "starting_structure": "a calculated one from the Alexandria database"}, "values": {"gap_slope_with_pressure_meV_per_GPa": -15.6, "gap_slope_with_log_volume_eV": 1.47, "least_direct_gap_slope_with_log_volume_eV": 0.85, "hydrostatic_bulk_modulus_GPa": 94.6}, "ground_state": {"method": "r²SCAN", "program": "dft", "energy_above_hull_meV_per_atom": 70, "band_gap_eV": 1.27, "band_gap_with_spin_orbit_eV": 1.28, "magnetic_order": "none"}, "notes_on_the_results": {"notes": ["With 2% less and more volume (steps of 0.02 in ln V), and the shape and atoms relaxed, the pressure changes by +2.05 and −1.73 GPa, which is a bulk modulus of 94.6 GPa. Each 1% of volume changes a by 0.28%, b by 0.10% and c by 0.64%, and the angles too.", "The r²SCAN gap changes by −29 meV when squeezed and by +30 meV when stretched, so dE/d ln V is 1.47 eV and dE/dP is −15.6 meV per GPa.", "The least direct gap changes by −16 meV when squeezed and by +18 meV when stretched, so its dE/d ln V is 0.85 eV and its dE/dP is −8.9 meV per GPa.", "A slope of under 1 eV in the volume is within the method's error, so even its sign is unsure."]}, "run_times": {"this_property": ["r²SCAN relaxation in a fixed cell, 11 runs (20 atoms, 150 k-points): from 20 s (3 steps) to 1.8 min (6 steps) on 16 vCPUs, summing to 9.0 min.", "r²SCAN single point with band energies, 3 runs (20 atoms, 36 k-points, bands at 69 k-points): 6 to 9 s each on 16 vCPUs (AMD EPYC), summing to 23 s.", "Together these used 2.5 vCPU-hours."]}}